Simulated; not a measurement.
{"material": "amorphous Ta₈₁Pb₁₉ oxide", "family": "optical oxide films and glasses", "design": {"base": "Ta", "second": "Pb", "second_percent": 19, "third": null, "third_percent": 0, "fourth": null, "fourth_percent": 0}, "nominal_atomic_percent": {"O": 68.9, "Pb": 5.91, "Ta": 25.19}, "method": "One cell of this glass, which learned potentials quenched from the melt and DFT then relaxed. One cell's values scatter about the glass's. Springs kept the hot anions from pairing. So fast a quench leaves more disorder than a real glass has, and the composition may really crystallise or unmix. VASP then calculated the cells in r²SCAN+rVV10 at one k-point, without spin. A cell counts as relaxed if no force is over 0.15 eV/Å. A learned potential proposes how the ions follow a strain or a field, and directions in which it slides are pinned. That can leave one cell's modulus a fifth too high. The moduli are Voigt's averages, an upper bound. Neighbours are counted within 1.32 times the cation's usual distance to its three nearest anions, and their means are over the cations. The mean bond length averages each kind of bond's median. The formation energy is from the elements' crystals and molecules, whose runs had their own cutoff and k-meshes, with no correction. The electrons' responses are plain r²SCAN's. The spectrum is of independent electrons on a finer mesh, with the empty bands raised by HSE06's shift. Tauc's line is fitted where α is 30,000 to 200,000 per cm, and no gap is given where it ends well below the cells' lowest transitions. The index is at 633 nm, from ε∞ in a finite field, with that spectrum's dispersion.", "check_against_measurements": {"summary": "Against measurements on dense films and bulk glasses of oxides and oxynitrides, this method's mean error, and its root-mean-square error in a change, were: density 1% low and 5% (45 cases); Young's modulus 18% low and 21% (29 cases); index 1% high and 3% (34 cases); dielectric constant κ 3% low and 37% (76 cases); Tauc gap 13% low and 23% (31 cases, and 1 with no value). Over amorphous materials of all sorts, they were 1% high and 2% for 50 bond lengths, and 1% high and 13% for 53 coordination numbers. No formation energy or thermal conductivity was compared.", "properties": {"density": {"bar": "met", "least_change_taken_as_resolved": "12%"}, "Young's modulus": {"bar": "missed, with an error in a change of 21% (23% among films), against a bar of 11% and 64% for predicting no change", "least_change_taken_as_resolved": "26%"}, "refractive index": {"bar": "missed, with an error in a change of 4.1% among films, against a bar of 3.5% and 19% for predicting no change", "least_change_taken_as_resolved": "7%"}, "dielectric constant κ": {"bar": "missed, with an error in a change of 37% (45% among films), against a bar of 15% and 90% for predicting no change", "least_change_taken_as_resolved": "57%"}, "Tauc gap": {"bar": "missed, with an error in a change of 23%, against a bar of 9% and 39% for predicting no change", "least_change_taken_as_resolved": "26%"}, "mean bond length": {"bar": "missed, with an error in a change of 2.7% among films, against a bar of 2% and 22% for predicting no change", "least_change_taken_as_resolved": "4%"}, "mean coordination number": {"bar": "missed, with an error in a change of 13% (15% among films), against a bar of 10% and 69% for predicting no change", "least_change_taken_as_resolved": "17%"}}}, "atoms_in_the_cell": {"O": 71, "Pb": 6, "Ta": 26}, "density_g_per_cm3": 7.806, "youngs_modulus_gpa": 71.145, "mean_coordination": 5.781, "mean_bond_length_angstrom": 2.097, "formation_energy_ev_per_atom": -2.85, "static_dielectric_constant": 18.462, "refractive_index": 2.138, "tauc_gap_ev": 4.387, "bulk_modulus_gpa": 60.972, "shear_modulus_gpa": 27.248, "electronic_dielectric_constant": 4.369, "hse06_gap_between_levels_at_gamma_ev": 4.304, "failures": [], "structure_from_the_learned_potential": {"cubic_cell_side_angstrom": 11.612, "positions_angstrom": {"O": [[11.279, 2.361, 10.554], [0.104, 5.707, 5.958], [9.092, 6.873, 1.882], [11.302, 6.979, 3.565], [9.499, 2.569, 4.141], [3.565, 3.411, 7.147], [9.222, 2.357, 1.336], [3.158, 7.154, 0.867], [5.612, 1.911, 1.748], [8.354, 10.402, 8.952], [3.802, 9.996, 2.53], [6.747, 6.46, 0.143], [7.784, 4.927, 5.503], [2.605, 2.434, 1.564], [11.51, 6.99, 8.566], [4.658, 7.06, 10.153], [5.388, 6.681, 2.389], [3.036, 5.326, 9.184], [0.55, 1.876, 3.867], [10.325, 9.243, 1.888], [9.773, 3.605, 6.922], [2.548, 7.51, 3.361], [2.255, 7.836, 9.735], [6.918, 1.799, 10.821], [9.977, 0.03, 2.61], [1.602, 4.833, 3.584], [1.154, 8.28, 5.554], [7.478, 0.282, 1.599], [0.99, 10.282, 2.765], [2.314, 2.642, 9.748], [4.993, 8.503, 4.103], [10.566, 9.367, 4.557], [9.882, 10.781, 11.605], [4.273, 4.874, 0.015], [0.819, 6.627, 11.284], [5.316, 10.184, 6.301], [2.749, 10.39, 5.029], [10.855, 9.478, 9.306], [3.34, 2.488, 4.256], [10.919, 1.181, 7.906], [5.748, 3.87, 8.914], [0.834, 9.597, 11.474], [7.717, 8.621, 7.025], [6.702, 2.641, 4.431], [0.177, 3.2, 1.762], [9.513, 5.136, 11.238], [10.207, 7.865, 11.12], [9.021, 6.168, 7.582], [5.899, 6.541, 6.777], [0.344, 11.326, 5.681], [4.618, 1.782, 9.4], [2.256, 0.162, 8.041], [8.001, 7.782, 10.044], [6.36, 0.393, 8.382], [7.071, 4.023, 1.171], [5.933, 9.15, 9.092], [7.248, 2.512, 7.022], [11.529, 4.198, 8.625], [7.778, 9.411, 0.223], [1.734, 4.397, 11.541], [0.2, 0.89, 1.148], [3.932, 10.626, 10.16], [8.598, 2.57, 9.22], [8.573, 7.274, 4.765], [4.86, 4.111, 2.816], [8.015, 11.229, 6.353], [5.189, 8.857, 0.641], [2.156, 0.725, 11.238], [2.895, 6.142, 5.81], [8.082, 9.321, 3.096], [5.13, 0.338, 3.925]], "Pb": [[11.39, 5.483, 1.414], [4.053, 7.966, 8.055], [10.109, 10.498, 6.986], [1.299, 1.56, 6.598], [4.73, 4.919, 5.618], [4.68, 11.128, 0.723]], "Ta": [[6.692, 2.185, 8.85], [10.416, 2.635, 8.883], [3.134, 0.545, 9.603], [6.86, 10.395, 7.477], [8.363, 3.225, 5.657], [10.516, 1.844, 2.652], [9.719, 8.006, 3.448], [1.497, 6.569, 4.696], [3.806, 3.626, 8.907], [5.17, 2.238, 3.535], [11.6, 10.608, 1.168], [7.708, 6.871, 6.412], [0.446, 8.115, 10.138], [2.728, 6.101, 10.959], [7.371, 2.134, 0.928], [1.312, 2.482, 11.59], [5.529, 5.124, 1.348], [9.193, 9.472, 10.289], [6.056, 8.133, 10.698], [4.063, 8.087, 2.329], [0.841, 9.91, 4.63], [4.51, 10.251, 4.549], [8.583, 10.379, 1.707], [10.84, 5.587, 7.553], [1.854, 3.02, 3.159], [8.709, 6.661, 0.036]]}}, "structure_relaxed_by_dft": {"cubic_cell_side_angstrom": 11.465, "positions_angstrom": {"O": [[10.939, 2.437, 10.479], [0.11, 5.659, 5.79], [8.834, 6.87, 1.798], [11.182, 6.906, 3.44], [9.473, 2.569, 4.395], [3.722, 3.214, 7.348], [9.208, 2.715, 1.668], [3.516, 6.475, 0.852], [5.549, 1.904, 1.608], [8.141, 10.324, 8.896], [4.05, 9.853, 2.407], [6.424, 6.258, 11.418], [7.573, 4.919, 5.455], [2.573, 2.148, 1.425], [11.262, 6.963, 8.354], [4.435, 6.73, 9.663], [5.409, 6.453, 2.47], [2.644, 4.987, 9.008], [0.763, 2.064, 3.935], [10.321, 9.244, 1.843], [9.538, 3.643, 6.963], [2.462, 7.473, 3.092], [2.144, 7.601, 9.49], [7.125, 1.919, 10.782], [9.927, 0.178, 2.932], [1.74, 4.883, 3.459], [1.292, 8.277, 5.371], [7.617, 0.573, 1.788], [1.101, 10.305, 2.589], [2.263, 2.395, 9.874], [4.837, 8.274, 4.111], [10.475, 9.259, 4.512], [9.93, 10.805, 0.013], [4.159, 4.452, 11.054], [0.784, 6.605, 11.215], [5.261, 10.025, 6.14], [2.757, 10.474, 4.846], [10.693, 9.481, 9.24], [3.378, 2.297, 4.269], [11.139, 1.227, 7.794], [5.793, 3.746, 9.001], [0.968, 9.322, 11.261], [7.655, 8.582, 6.897], [6.671, 2.749, 4.198], [0.325, 3.279, 1.869], [9.137, 5.014, 10.963], [9.931, 7.74, 10.878], [8.828, 6.141, 7.504], [5.737, 6.521, 6.72], [0.37, 11.263, 5.553], [4.561, 1.658, 9.712], [2.507, 11.385, 8.049], [7.702, 7.814, 9.977], [6.03, 0.345, 8.287], [6.763, 4.135, 1.335], [5.647, 9.032, 8.812], [6.959, 2.505, 6.937], [11.4, 4.211, 8.517], [7.734, 9.675, 0.314], [1.564, 4.332, 11.43], [0.06, 1.075, 1.282], [3.827, 10.472, 10.493], [8.56, 2.005, 8.844], [8.499, 7.199, 4.672], [4.246, 3.93, 2.553], [7.91, 11.247, 6.318], [5.072, 8.516, 0.51], [1.462, 0.369, 11.036], [2.891, 6.106, 5.723], [8.047, 9.338, 3.1], [5.297, 0.317, 3.836]], "Pb": [[11.086, 5.404, 1.339], [3.814, 7.866, 7.529], [10.027, 10.474, 6.906], [1.731, 1.433, 6.459], [4.647, 4.683, 5.74], [5.296, 10.889, 0.682]], "Ta": [[6.62, 2.037, 8.843], [10.323, 2.581, 8.674], [2.973, 0.416, 9.733], [6.743, 10.292, 7.353], [8.125, 3.199, 5.648], [10.525, 1.953, 2.895], [9.6, 7.958, 3.331], [1.489, 6.513, 4.561], [3.856, 3.481, 9.17], [5.129, 2.158, 3.403], [0.249, 10.625, 0.908], [7.561, 6.818, 6.297], [0.349, 8.004, 9.944], [2.563, 5.906, 10.656], [7.43, 2.357, 1.061], [1.087, 2.403, 0.066], [5.091, 5.054, 1.204], [9.009, 9.46, 10.256], [5.709, 7.87, 10.316], [4.12, 7.881, 2.293], [0.845, 9.888, 4.446], [4.49, 10.128, 4.384], [8.706, 10.479, 1.83], [10.649, 5.496, 7.379], [2.106, 3.086, 2.996], [8.377, 6.545, 11.447]]}}, "run_times": ["melt and quench on the learned potential PET-MAD-S 1.6 (with VASP's single points, to correct its pressure), 6 runs (96 to 103 atoms): 8,019 to 9,516 s each on 4 vCPUs (AMD EPYC).", "r²SCAN+rVV10 relaxation in VASP, 6 runs (96 to 103 atoms): 730 to 2,303 s each on 16 vCPUs (AMD EPYC, Intel Xeon).", "r²SCAN response to a field in VASP, 4 runs (103 atoms): 1,841 to 3,340 s each on 16 vCPUs (AMD EPYC).", "r²SCAN+rVV10 force constants in VASP, 4 runs (103 atoms): 529 to 945 s each on 16 vCPUs (AMD EPYC, Intel Xeon).", "r²SCAN+rVV10 elastic constants in VASP, 6 runs (96 to 103 atoms): 792 to 1,436 s each on 16 vCPUs (AMD EPYC, Intel Xeon).", "HSE06 levels in VASP, 4 runs (103 atoms): 267 to 372 s each on 16 vCPUs (AMD EPYC, Intel Xeon).", "r²SCAN optical spectrum in VASP, 4 runs (103 atoms): 509 to 988 s each on 16 vCPUs (AMD EPYC, Intel Xeon).", "r²SCAN response to a field in VASP (again, by damped steps, as the Born charges had missed their sum rule), 3 runs (103 atoms): 4,664 to 5,700 s each on 16 vCPUs (AMD EPYC)."]}